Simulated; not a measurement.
{"formula": "Ca3GeO", "space_group": "Pm-3m", "property": "band gap under pressure", "method": {"name": "r²SCAN, from cells of slightly less and more volume with the shape and atoms relaxed, at 0 K", "program": "dft", "known_error": "In our tests of r²SCAN on nine mostly stiff crystals without moments, the gap's dE/d ln V was on average 1.0 eV from the measured one and its dE/dP 7 meV per GPa, though a soft crystal's error per GPa can be many times that."}, "notes": ["The remaining notes are on the crystal's structure and ground state.", "A measured crystal that otherwise matches it is reported with a distortion to a lower symmetry, which the calculated one lacks."], "caution": "The crystal's structure or ground state is in some doubt; see the notes after the results.", "structure": {"cell": {"a": 4.704}, "sites": [["Ca", "3c", 0, 0.5, 0.5], ["Ge", "1a", 0, 0, 0], ["O", "1b", 0.5, 0.5, 0.5]], "relaxed_in": "r²SCAN", "starting_structure": "a calculated one from the Materials Project"}, "values": {"gap_slope_with_pressure_meV_per_GPa": -22.0, "gap_slope_with_log_volume_eV": 1.42, "least_direct_gap_slope_with_log_volume_eV": 1.42, "hydrostatic_bulk_modulus_GPa": 64.6}, "ground_state": {"method": "r²SCAN", "program": "dft", "energy_above_hull_meV_per_atom": 0, "band_gap_eV": 0.24, "magnetic_order": "none"}, "notes_on_the_results": {"notes": ["With 1% less and more volume (steps of 0.01 in ln V), and the shape and atoms relaxed, the pressure changes by +0.66 and −0.63 GPa, which is a bulk modulus of 64.6 GPa.", "The r²SCAN gap changes by −14 meV when squeezed and by +14 meV when stretched, so dE/d ln V is 1.42 eV and dE/dP is −22.0 meV per GPa.", "The gap stays direct, so the least direct gap has nearly the same slope.", "The remaining notes are on the crystal's structure and ground state.", "In r²SCAN, a gap as narrow as this crystal's is often half the real one, or less."]}, "run_times": {"this_property": ["r²SCAN relaxation in a fixed cell, 3 runs (5 atoms, 500 k-points, 1 step): 3 to 4 s each on 4 vCPUs (AMD EPYC), summing to 10 s.", "r²SCAN single point with band energies, 2 runs (5 atoms, 256 k-points, bands at 55 k-points): 3 to 4 s each on 4 vCPUs (AMD EPYC).", "Together these used 68 vCPU-seconds."]}}